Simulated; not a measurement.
{"formula": "Rb2AgCl2F2", "space_group": "I4/mmm", "property": "Bader charges", "method": {"name": "r²SCAN, with Bader's analysis of the density", "program": "our DFT code", "known_error": "In our tests on over 100 crystals, our DFT code's and VASP's mean charges of an element differed by 0.01 e in the median, and by about 0.3 e at most, in perchlorates, where our DFT code's match a calculation with all the electrons."}, "notes": ["A Bader charge is not an oxidation state: in a salt it's usually smaller, and in an alloy it also counts how the atoms share the space.", "Our own script averages the atoms' charges, and gives any maximum of the density on a bond between two like atoms of a non-metal or metalloid to those atoms.", "Electrons between the atoms, as in an electride, count as an atom's unless the density has a maximum there.", "The remaining notes are on the crystal's structure and ground state.", "Without a U, r²SCAN can turn an insulating oxide or halide with moments into a metal.", "r²SCAN can give a metal moments that are too large, or that the real one lacks, and can choose the wrong order."], "caution": "The crystal's structure or ground state is in some doubt; see the notes after the results.", "values": {"mean_charges_e": {"Rb": 0.88, "Ag": 1.04, "Cl": -0.65, "F": -0.74}, "mean_basin_volumes_Å3": {"Rb": 25.5, "Ag": 15.3, "Cl": 33.8, "F": 14.4}}, "structure": {"cell": {"a": 4.596, "c": 15.484}, "sites": [["Rb", "4e", 0, 0, 0.3783], ["Ag", "2a", 0, 0, 0], ["Cl", "4e", 0, 0, 0.16], ["F", "4c", 0, 0.5, 0]], "relaxed_in": "r²SCAN", "starting_structure": "a calculated one from the Alexandria database"}, "ground_state": {"method": "r²SCAN", "program": "our DFT code", "energy_above_hull_meV_per_atom": 0, "magnetic_order": "ferromagnetic", "kind_of_order_is_decided_in_this_method": false}, "notes_on_the_results": {"notes": ["The remaining notes are on the crystal's structure and ground state.", "The magnetic order is undecided, since the lowest states are too close to rank with confidence.", "The Ag ions lie on a symmetry axis and, by a rough count from the net moment, may have their d level partly filled, and no run started from a Jahn–Teller distortion that alternates from ion to ion. So r²SCAN could have missed a gap that needs such a distortion, or an order of the orbitals or charges."]}, "run_times": {"this_property": ["Our DFT code, r²SCAN single point with Bader charges (7 atoms, 512 k-points, spin-polarised): 59 s on 4 vCPUs (Intel Xeon)."]}}